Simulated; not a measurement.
{"formula": "Sr3SnN", "space_group": "Pm-3m", "property": "Bader charges", "method": {"name": "r²SCAN+rVV10, with Bader's analysis of the density", "program": "our DFT code", "known_error": "In our tests on over 100 crystals, our DFT code's and VASP's mean charges of an element differed by 0.01 e in the median, and by about 0.3 e at most, in perchlorates, where our DFT code's match a calculation with all the electrons."}, "notes": ["A Bader charge is not an oxidation state: in a salt it's usually smaller, and in an alloy it also counts how the atoms share the space.", "Our own script averages the atoms' charges, and gives any maximum of the density on a bond between two like atoms of a non-metal or metalloid to those atoms.", "Electrons between the atoms, as in an electride, count as an atom's unless the density has a maximum there.", "The values leave out spin–orbit coupling."], "caution": "The crystal's structure or ground state is in some doubt; see the notes after the results.", "values": {"mean_charges_e": {"Sr": 1.34, "Sn": -2.06, "N": -1.96}, "mean_basin_volumes_Å3": {"Sr": 20.8, "Sn": 58.3, "N": 21.0}}, "structure": {"cell": {"a": 5.212}, "sites": [["Sr", "3c", 0, 0.5, 0.5], ["Sn", "1a", 0, 0, 0], ["N", "1b", 0.5, 0.5, 0.5]], "relaxed_in": "r²SCAN+rVV10", "starting_structure": "a calculated one, made by putting other elements into a structure from the Materials Project or the Crystallography Open Database and relaxing it with the learned potential PET-OMat"}, "ground_state": {"method": "r²SCAN+rVV10", "program": "our DFT code", "energy_above_hull_meV_per_atom": 10, "magnetic_order": "ferromagnetic", "kind_of_order_is_decided_in_this_method": false}, "notes_on_the_results": {"notes": ["The remaining notes are on the crystal's structure and ground state.", "The magnetic order is undecided, since the lowest states are too close to rank with confidence. DFT often gives a metal weak moments that the real one lacks, so this one's may not be real.", "The moments vanish in a run with spin–orbit coupling, so the magnetic order that is given may exist only without it."]}, "run_times": {"this_property": ["Our DFT code, r²SCAN+rVV10 single point with Bader charges (5 atoms, 686 k-points, spin-polarised): 27 s on 4 vCPUs (AMD EPYC)."]}}